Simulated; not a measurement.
{"series": "Wet etching of Si(CH₃)₃–OSiH₃, with 3 further water molecules", "what_changes": "the etchant", "about": "These values are gathered from the members' own records, and the series may have further members that aren't given here. A pair of members is compared in the methods that have both. The methods disagree on it if two put it in opposite orders, each by more than any stated margin, and it's otherwise too close to tell if one is within that margin. Signs are counted likewise. A percentage is null where the mean size is within the margin. Agreement between methods doesn't show that they're right.", "quantities": [{"quantity": "the free-energy barrier at 25 °C, in kJ/mol, as the largest rise from the separate reactants, their complex or an intermediate", "methods_and_checks": ["Each cluster is a free molecule, whose name gives the bond that breaks after a dash, or as atoms 1 and 2 of its SMILES, and one step's rate isn't a film's etch rate. The functionals' values are def2-TZVPD single points by PySCF 2.15.1, in SMD water unless another continuum is named, on B3LYP-D4's structures, which a learned potential proposed, and with B3LYP-D4's vibrations. Any CCSD(T) is Psi4 1.11's DLPNO, with MP2's correction to the basis limit and ωB97M-V's solvation. The separate reactants are the cluster alone, and the etchant with its waters, each at 1 mol/L but for water, which is pure. Every method's barrier is along the path whose top is the lowest found by ωB97M-V, though it may start from a minimum beside that path, and every method's highest free energy is on that same path, which needn't be the lowest by the other methods. These calculations missed their check against measurements. ωB97M-V's barriers are 13 kJ/mol (17%) off on average for molecules in water, and order 49 of 53 clearly different pairs rightly, but its differences are about as far off as the measured ones are large. Against films' etch rates it's 27 kJ/mol (30%) off for Si, Ge and their compounds, and 44 (54%) too low for metals' oxides. It orders only 24 of 35 clear pairs of films rightly, and wrongly makes nitride faster than silica in dilute HF, and Ge slower than Si in H₂O₂.", {"for": ["OH⁻", "H₃O⁺ (hydrolysis)", "water, helped by HF", "water, helped by F⁻", "water, helped by H₃PO₄", "water, helped by H₂PO₄⁻", "water, helped by H₂SO₄", "water, helped by NH₃", "water, helped by NH₄⁺", "water, helped by ethylenediamine", "OH⁻ with N(CH₃)₄⁺", "water, helped by acetic acid"], "about": "Water's own path also runs in such a bath, so a barrier above water's doesn't mean that this etchant slows the step."}, {"for": ["H₃O⁺ (hydrolysis)"], "about": "H₃O⁺ has to stay beside the bond, and one of its own few waters attacks, so its barrier is probably higher than in a bath. "}, {"for": ["two HF", "HF with H₃O⁺", "F⁻ with NH₄⁺", "HF₂⁻ with NH₄⁺", "HF with HCl", "HF with acetic acid", "HF with H₃PO₄", "H₃PO₄ with H₃O⁺", "H₂SO₄", "water, helped by H₂SO₄", "HCl", "OH⁻ with N(CH₃)₄⁺"], "about": "The etchant's parts start together, and the cost of bringing them together from a dilute bath is left out."}], "members": [{"member": "water", "note": "Direct.", "ωB97M-V": 148.7, "PBE0-D3(BJ)": 147.3, "r²SCAN-D4": 139.8, "LC-ωPBE-D3(BJ)": 151.3, "CCSD(T)": 163.6, "ωB97M-V in C-PCM": 162.3}, {"member": "OH⁻", "note": "Associative.", "ωB97M-V": 71.2, "PBE0-D3(BJ)": 77.8, "r²SCAN-D4": 70.6, "LC-ωPBE-D3(BJ)": 80.1, "CCSD(T)": 76.5, "ωB97M-V in C-PCM": 69.5}, {"member": "H₃O⁺ (hydrolysis)", "note": "Direct.", "PBE0-D3(BJ)": 98.8, "r²SCAN-D4": 101.2, "LC-ωPBE-D3(BJ)": 96.4, "CCSD(T)": 99.5, "ωB97M-V in C-PCM": 98.4}, {"member": "HF", "note": "Associative.", "ωB97M-V": 106.4, "PBE0-D3(BJ)": 111.9, "r²SCAN-D4": 102.2, "LC-ωPBE-D3(BJ)": 111.0, "CCSD(T)": 120.6, "ωB97M-V in C-PCM": 121.8}, {"member": "F⁻", "note": "Associative.", "ωB97M-V": 85.9, "PBE0-D3(BJ)": 95.9, "r²SCAN-D4": 87.7, "LC-ωPBE-D3(BJ)": 97.0, "CCSD(T)": 93.5, "ωB97M-V in C-PCM": 83.8}, {"member": "HF₂⁻", "note": "Associative.", "ωB97M-V": 91.5, "PBE0-D3(BJ)": 100.3, "r²SCAN-D4": 91.6, "LC-ωPBE-D3(BJ)": 101.0, "CCSD(T)": 100.2, "ωB97M-V in C-PCM": 97.1}, {"member": "two HF", "note": "Direct. Its zero leaves out the coming together of HF and HF from a dilute bath, whose free energy is +4 kJ/mol by ωB97M-V at 1 mol/L, from three waters round each.", "ωB97M-V": 88.3, "PBE0-D3(BJ)": 93.6, "r²SCAN-D4": 84.5, "LC-ωPBE-D3(BJ)": 91.9, "ωB97M-V in C-PCM": 100.8}, {"member": "H₂F₃⁻", "note": "Direct.", "ωB97M-V": 76.0, "PBE0-D3(BJ)": 89.5, "r²SCAN-D4": 80.4, "LC-ωPBE-D3(BJ)": 85.5, "ωB97M-V in C-PCM": 93.4}, {"member": "HF with H₃O⁺", "note": "Direct. Its zero leaves out the coming together of HF and H₃O⁺ from a dilute bath, whose free energy is +21 kJ/mol by ωB97M-V at 1 mol/L, from three waters round each.", "ωB97M-V": 79.5, "PBE0-D3(BJ)": 86.4, "r²SCAN-D4": 85.5, "LC-ωPBE-D3(BJ)": 83.8, "CCSD(T)": 87.6, "ωB97M-V in C-PCM": 80.7}, {"member": "F⁻ with NH₄⁺", "note": "Associative. Its zero leaves out the coming together of F⁻ and NH₄⁺ from a dilute bath, whose free energy is −6 kJ/mol by ωB97M-V at 1 mol/L, from three waters round each.", "ωB97M-V": 92.8, "PBE0-D3(BJ)": 96.7, "r²SCAN-D4": 94.3, "LC-ωPBE-D3(BJ)": 101.1, "ωB97M-V in C-PCM": 88.5}, {"member": "HF₂⁻ with NH₄⁺", "note": "Direct. Its zero leaves out the coming together of HF₂⁻ and NH₄⁺ from a dilute bath, whose free energy is +11 kJ/mol by ωB97M-V at 1 mol/L, from three waters round each.", "ωB97M-V": 73.5, "PBE0-D3(BJ)": 84.8, "r²SCAN-D4": 77.1, "LC-ωPBE-D3(BJ)": 77.9, "ωB97M-V in C-PCM": 87.7}, {"member": "HF with HCl", "note": "Direct. Its zero leaves out the coming together of Cl⁻, H₃O⁺ and HF from a dilute bath, whose free energy is +45 kJ/mol by ωB97M-V at 1 mol/L, from three waters round each.", "ωB97M-V": 79.8, "PBE0-D3(BJ)": 87.4, "r²SCAN-D4": 86.6, "LC-ωPBE-D3(BJ)": 84.3, "ωB97M-V in C-PCM": 80.8}, {"member": "HF with acetic acid", "note": "Direct. Its zero leaves out the coming together of C₂H₄O₂ and HF from a dilute bath, whose free energy is +5 kJ/mol by ωB97M-V at 1 mol/L, from three waters round each.", "ωB97M-V": 91.9, "PBE0-D3(BJ)": 98.0, "r²SCAN-D4": 92.0, "LC-ωPBE-D3(BJ)": 94.5, "ωB97M-V in C-PCM": 108.7}, {"member": "HF with H₃PO₄", "note": "Direct. Its zero leaves out the coming together of HF and H₃PO₄ from a dilute bath, whose free energy is +3 kJ/mol by ωB97M-V at 1 mol/L, from three waters round each.", "ωB97M-V": 99.6, "PBE0-D3(BJ)": 100.1, "r²SCAN-D4": 93.8, "LC-ωPBE-D3(BJ)": 99.5, "ωB97M-V in C-PCM": 118.0}, {"member": "water, helped by HF", "note": "Direct.", "ωB97M-V": 108.2, "PBE0-D3(BJ)": 111.7, "r²SCAN-D4": 106.7, "LC-ωPBE-D3(BJ)": 109.7, "ωB97M-V in C-PCM": 118.7}, {"member": "water, helped by F⁻", "note": "Direct.", "ωB97M-V": 131.6, "PBE0-D3(BJ)": 133.0, "r²SCAN-D4": 127.0, "LC-ωPBE-D3(BJ)": 138.3, "ωB97M-V in C-PCM": 125.3}, {"member": "H₃PO₄", "note": "Direct.", "ωB97M-V": 104.7, "PBE0-D3(BJ)": 105.0, "r²SCAN-D4": 103.8, "LC-ωPBE-D3(BJ)": 104.4, "ωB97M-V in C-PCM": 112.3}, {"member": "H₂PO₄⁻", "note": "Direct.", "ωB97M-V": 115.0, "PBE0-D3(BJ)": 119.5, "r²SCAN-D4": 114.4, "LC-ωPBE-D3(BJ)": 119.5, "ωB97M-V in C-PCM": 117.5}, {"member": "H₃PO₄ with H₃O⁺", "note": "Direct. Its zero leaves out the coming together of H₃PO₄ and H₃O⁺ from a dilute bath, whose free energy is +10 kJ/mol by ωB97M-V at 1 mol/L, from three waters round each.", "ωB97M-V": 98.1, "PBE0-D3(BJ)": 101.5, "r²SCAN-D4": 104.5, "LC-ωPBE-D3(BJ)": 102.7, "ωB97M-V in C-PCM": 108.6}, {"member": "water, helped by H₃PO₄", "note": "Direct.", "ωB97M-V": 99.6, "PBE0-D3(BJ)": 102.2, "r²SCAN-D4": 101.8, "LC-ωPBE-D3(BJ)": 100.4, "ωB97M-V in C-PCM": 110.5}, {"member": "water, helped by H₂PO₄⁻", "note": "Direct.", "ωB97M-V": 128.6, "PBE0-D3(BJ)": 131.1, "r²SCAN-D4": 130.9, "LC-ωPBE-D3(BJ)": 126.7, "ωB97M-V in C-PCM": 151.2}, {"member": "H₂SO₄", "note": "Direct. Its zero leaves out the coming together of HSO₄⁻ and H₃O⁺ from a dilute bath, whose free energy is +21 kJ/mol by ωB97M-V at 1 mol/L, from three waters round each.", "ωB97M-V": 88.1, "PBE0-D3(BJ)": 98.7, "r²SCAN-D4": 100.4, "LC-ωPBE-D3(BJ)": 92.8, "ωB97M-V in C-PCM": 85.3}, {"member": "water, helped by H₂SO₄", "note": "Associative. Its zero leaves out the coming together of HSO₄⁻ and H₃O⁺ from a dilute bath, whose free energy is +13 kJ/mol by ωB97M-V at 1 mol/L, from three waters round each.", "ωB97M-V": 87.3, "PBE0-D3(BJ)": 95.3, "r²SCAN-D4": 95.7, "LC-ωPBE-D3(BJ)": 91.4, "ωB97M-V in C-PCM": 86.2}, {"member": "HCl", "note": "Direct. Its zero leaves out the coming together of Cl⁻ and H₃O⁺ from a dilute bath, whose free energy is +22 kJ/mol by ωB97M-V at 1 mol/L, from three waters round each.", "ωB97M-V": 87.2, "PBE0-D3(BJ)": 95.3, "r²SCAN-D4": 100.2, "LC-ωPBE-D3(BJ)": 91.7, "ωB97M-V in C-PCM": 86.8}, {"member": "NH₃", "note": "Associative.", "ωB97M-V": 112.0, "PBE0-D3(BJ)": 109.8, "r²SCAN-D4": 106.3, "LC-ωPBE-D3(BJ)": 111.4, "ωB97M-V in C-PCM": 124.2}, {"member": "water, helped by NH₃", "note": "Direct.", "ωB97M-V": 93.4, "PBE0-D3(BJ)": 96.6, "r²SCAN-D4": 88.1, "LC-ωPBE-D3(BJ)": 93.9, "ωB97M-V in C-PCM": 102.6}, {"member": "water, helped by NH₄⁺", "note": "Direct.", "ωB97M-V": 128.5, "PBE0-D3(BJ)": 125.3, "r²SCAN-D4": 119.7, "LC-ωPBE-D3(BJ)": 131.7, "ωB97M-V in C-PCM": 132.1}, {"member": "water, helped by ethylenediamine", "note": "Associative.", "ωB97M-V": 87.1, "PBE0-D3(BJ)": 90.7, "r²SCAN-D4": 85.3, "LC-ωPBE-D3(BJ)": 88.7, "ωB97M-V in C-PCM": 91.8}, {"member": "OH⁻ with N(CH₃)₄⁺", "note": "Associative. Its zero leaves out the coming together of C₄H₁₂N⁺ and OH⁻ from a dilute bath, whose free energy is +6 kJ/mol by ωB97M-V at 1 mol/L, from three waters round each.", "ωB97M-V": 68.4, "PBE0-D3(BJ)": 74.0, "r²SCAN-D4": 71.5, "LC-ωPBE-D3(BJ)": 75.2, "ωB97M-V in C-PCM": 61.5}, {"member": "NH₂O⁻", "note": "Associative.", "ωB97M-V": 61.9, "PBE0-D3(BJ)": 71.3, "r²SCAN-D4": 66.3, "LC-ωPBE-D3(BJ)": 72.5, "ωB97M-V in C-PCM": 63.7}, {"member": "NH₂OH, by its O", "note": "Associative.", "ωB97M-V": 109.8, "PBE0-D3(BJ)": 113.8, "r²SCAN-D4": 107.9, "LC-ωPBE-D3(BJ)": 110.5, "ωB97M-V in C-PCM": 131.9}, {"member": "HO₂⁻, keeping its O–O bond", "note": "Associative.", "ωB97M-V": 72.6, "PBE0-D3(BJ)": 81.3, "r²SCAN-D4": 74.5, "LC-ωPBE-D3(BJ)": 83.4, "ωB97M-V in C-PCM": 74.1}, {"member": "H₂O₂, keeping its O–O bond", "note": "Associative.", "ωB97M-V": 136.5, "PBE0-D3(BJ)": 136.7, "r²SCAN-D4": 122.9, "LC-ωPBE-D3(BJ)": 140.3, "ωB97M-V in C-PCM": 149.2}, {"member": "acetic acid", "note": "Associative.", "ωB97M-V": 115.3, "PBE0-D3(BJ)": 118.9, "r²SCAN-D4": 113.3, "LC-ωPBE-D3(BJ)": 118.6, "ωB97M-V in C-PCM": 133.8}, {"member": "water, helped by acetic acid", "note": "Direct.", "ωB97M-V": 107.5, "PBE0-D3(BJ)": 109.5, "r²SCAN-D4": 107.5, "LC-ωPBE-D3(BJ)": 109.4, "ωB97M-V in C-PCM": 115.3}]}, {"quantity": "the path's highest free energy above the separate reactants at 25 °C, in kJ/mol", "methods_and_checks": ["Each cluster is a free molecule, whose name gives the bond that breaks after a dash, or as atoms 1 and 2 of its SMILES, and one step's rate isn't a film's etch rate. The functionals' values are def2-TZVPD single points by PySCF 2.15.1, in SMD water unless another continuum is named, on B3LYP-D4's structures, which a learned potential proposed, and with B3LYP-D4's vibrations. Any CCSD(T) is Psi4 1.11's DLPNO, with MP2's correction to the basis limit and ωB97M-V's solvation. The separate reactants are the cluster alone, and the etchant with its waters, each at 1 mol/L but for water, which is pure. Every method's barrier is along the path whose top is the lowest found by ωB97M-V, though it may start from a minimum beside that path, and every method's highest free energy is on that same path, which needn't be the lowest by the other methods. These calculations missed their check against measurements. ωB97M-V's barriers are 13 kJ/mol (17%) off on average for molecules in water, and order 49 of 53 clearly different pairs rightly, but its differences are about as far off as the measured ones are large. Against films' etch rates it's 27 kJ/mol (30%) off for Si, Ge and their compounds, and 44 (54%) too low for metals' oxides. It orders only 24 of 35 clear pairs of films rightly, and wrongly makes nitride faster than silica in dilute HF, and Ge slower than Si in H₂O₂.", {"for": ["OH⁻", "H₃O⁺ (hydrolysis)", "water, helped by HF", "water, helped by F⁻", "water, helped by H₃PO₄", "water, helped by H₂PO₄⁻", "water, helped by H₂SO₄", "water, helped by NH₃", "water, helped by NH₄⁺", "water, helped by ethylenediamine", "OH⁻ with N(CH₃)₄⁺", "water, helped by acetic acid"], "about": "Water's own path also runs in such a bath, so a barrier above water's doesn't mean that this etchant slows the step."}, {"for": ["H₃O⁺ (hydrolysis)"], "about": "H₃O⁺ has to stay beside the bond, and one of its own few waters attacks, so its barrier is probably higher than in a bath. "}, {"for": ["two HF", "HF with H₃O⁺", "F⁻ with NH₄⁺", "HF₂⁻ with NH₄⁺", "HF with HCl", "HF with acetic acid", "HF with H₃PO₄", "H₃PO₄ with H₃O⁺", "H₂SO₄", "water, helped by H₂SO₄", "HCl", "OH⁻ with N(CH₃)₄⁺"], "about": "The etchant's parts start together, and the cost of bringing them together from a dilute bath is left out."}], "members": [{"member": "water", "ωB97M-V": 148.7, "PBE0-D3(BJ)": 147.3, "r²SCAN-D4": 139.8, "LC-ωPBE-D3(BJ)": 151.3, "CCSD(T)": 163.6, "ωB97M-V in C-PCM": 162.3}, {"member": "OH⁻", "ωB97M-V": 71.2, "PBE0-D3(BJ)": 77.8, "r²SCAN-D4": 70.6, "LC-ωPBE-D3(BJ)": 80.1, "CCSD(T)": 76.5, "ωB97M-V in C-PCM": 69.5}, {"member": "H₃O⁺ (hydrolysis)", "PBE0-D3(BJ)": 98.8, "r²SCAN-D4": 101.2, "LC-ωPBE-D3(BJ)": 96.4, "CCSD(T)": 99.5, "ωB97M-V in C-PCM": 98.4}, {"member": "HF", "ωB97M-V": 106.4, "PBE0-D3(BJ)": 111.9, "r²SCAN-D4": 102.2, "LC-ωPBE-D3(BJ)": 111.0, "CCSD(T)": 120.6, "ωB97M-V in C-PCM": 121.8}, {"member": "F⁻", "ωB97M-V": 85.9, "PBE0-D3(BJ)": 95.9, "r²SCAN-D4": 87.7, "LC-ωPBE-D3(BJ)": 97.0, "CCSD(T)": 93.5, "ωB97M-V in C-PCM": 83.8}, {"member": "HF₂⁻", "ωB97M-V": 91.5, "PBE0-D3(BJ)": 100.3, "r²SCAN-D4": 91.6, "LC-ωPBE-D3(BJ)": 101.0, "CCSD(T)": 100.2, "ωB97M-V in C-PCM": 97.1}, {"member": "two HF", "ωB97M-V": 88.3, "PBE0-D3(BJ)": 93.6, "r²SCAN-D4": 84.5, "LC-ωPBE-D3(BJ)": 91.9, "ωB97M-V in C-PCM": 100.8}, {"member": "H₂F₃⁻", "ωB97M-V": 76.0, "PBE0-D3(BJ)": 89.5, "r²SCAN-D4": 80.4, "LC-ωPBE-D3(BJ)": 85.5, "ωB97M-V in C-PCM": 93.4}, {"member": "HF with H₃O⁺", "ωB97M-V": 79.5, "PBE0-D3(BJ)": 86.4, "r²SCAN-D4": 85.5, "LC-ωPBE-D3(BJ)": 83.8, "CCSD(T)": 87.6, "ωB97M-V in C-PCM": 80.7}, {"member": "F⁻ with NH₄⁺", "ωB97M-V": 92.8, "PBE0-D3(BJ)": 96.7, "r²SCAN-D4": 94.3, "LC-ωPBE-D3(BJ)": 101.1, "ωB97M-V in C-PCM": 88.5}, {"member": "HF₂⁻ with NH₄⁺", "ωB97M-V": 73.5, "PBE0-D3(BJ)": 84.8, "r²SCAN-D4": 77.1, "LC-ωPBE-D3(BJ)": 77.9, "ωB97M-V in C-PCM": 87.7}, {"member": "HF with HCl", "ωB97M-V": 79.8, "PBE0-D3(BJ)": 87.4, "r²SCAN-D4": 86.6, "LC-ωPBE-D3(BJ)": 84.3, "ωB97M-V in C-PCM": 80.8}, {"member": "HF with acetic acid", "ωB97M-V": 91.9, "PBE0-D3(BJ)": 98.0, "r²SCAN-D4": 92.0, "LC-ωPBE-D3(BJ)": 94.5, "ωB97M-V in C-PCM": 108.7}, {"member": "HF with H₃PO₄", "ωB97M-V": 99.6, "PBE0-D3(BJ)": 100.1, "r²SCAN-D4": 93.8, "LC-ωPBE-D3(BJ)": 99.5, "ωB97M-V in C-PCM": 118.0}, {"member": "water, helped by HF", "ωB97M-V": 108.2, "PBE0-D3(BJ)": 111.7, "r²SCAN-D4": 106.7, "LC-ωPBE-D3(BJ)": 109.7, "ωB97M-V in C-PCM": 118.7}, {"member": "water, helped by F⁻", "ωB97M-V": 131.6, "PBE0-D3(BJ)": 133.0, "r²SCAN-D4": 127.0, "LC-ωPBE-D3(BJ)": 138.3, "ωB97M-V in C-PCM": 125.3}, {"member": "H₃PO₄", "ωB97M-V": 104.7, "PBE0-D3(BJ)": 105.0, "r²SCAN-D4": 103.8, "LC-ωPBE-D3(BJ)": 104.4, "ωB97M-V in C-PCM": 112.3}, {"member": "H₂PO₄⁻", "ωB97M-V": 115.0, "PBE0-D3(BJ)": 119.5, "r²SCAN-D4": 114.4, "LC-ωPBE-D3(BJ)": 119.5, "ωB97M-V in C-PCM": 117.5}, {"member": "H₃PO₄ with H₃O⁺", "ωB97M-V": 98.1, "PBE0-D3(BJ)": 101.5, "r²SCAN-D4": 104.5, "LC-ωPBE-D3(BJ)": 102.7, "ωB97M-V in C-PCM": 108.6}, {"member": "water, helped by H₃PO₄", "ωB97M-V": 99.6, "PBE0-D3(BJ)": 102.2, "r²SCAN-D4": 101.8, "LC-ωPBE-D3(BJ)": 100.4, "ωB97M-V in C-PCM": 110.5}, {"member": "water, helped by H₂PO₄⁻", "ωB97M-V": 128.6, "PBE0-D3(BJ)": 131.1, "r²SCAN-D4": 130.9, "LC-ωPBE-D3(BJ)": 126.7, "ωB97M-V in C-PCM": 151.2}, {"member": "H₂SO₄", "ωB97M-V": 88.1, "PBE0-D3(BJ)": 98.7, "r²SCAN-D4": 100.4, "LC-ωPBE-D3(BJ)": 92.8, "ωB97M-V in C-PCM": 85.3}, {"member": "water, helped by H₂SO₄", "ωB97M-V": 87.3, "PBE0-D3(BJ)": 95.3, "r²SCAN-D4": 95.7, "LC-ωPBE-D3(BJ)": 91.4, "ωB97M-V in C-PCM": 86.2}, {"member": "HCl", "ωB97M-V": 87.2, "PBE0-D3(BJ)": 95.3, "r²SCAN-D4": 100.2, "LC-ωPBE-D3(BJ)": 91.7, "ωB97M-V in C-PCM": 86.8}, {"member": "NH₃", "ωB97M-V": 112.0, "PBE0-D3(BJ)": 109.8, "r²SCAN-D4": 106.3, "LC-ωPBE-D3(BJ)": 111.4, "ωB97M-V in C-PCM": 124.2}, {"member": "water, helped by NH₃", "ωB97M-V": 93.4, "PBE0-D3(BJ)": 96.6, "r²SCAN-D4": 88.1, "LC-ωPBE-D3(BJ)": 93.9, "ωB97M-V in C-PCM": 102.6}, {"member": "water, helped by NH₄⁺", "ωB97M-V": 128.5, "PBE0-D3(BJ)": 125.3, "r²SCAN-D4": 119.7, "LC-ωPBE-D3(BJ)": 131.7, "ωB97M-V in C-PCM": 132.1}, {"member": "water, helped by ethylenediamine", "ωB97M-V": 87.1, "PBE0-D3(BJ)": 90.7, "r²SCAN-D4": 85.3, "LC-ωPBE-D3(BJ)": 88.7, "ωB97M-V in C-PCM": 91.8}, {"member": "OH⁻ with N(CH₃)₄⁺", "ωB97M-V": 68.4, "PBE0-D3(BJ)": 74.0, "r²SCAN-D4": 71.5, "LC-ωPBE-D3(BJ)": 75.2, "ωB97M-V in C-PCM": 61.5}, {"member": "NH₂O⁻", "ωB97M-V": 61.9, "PBE0-D3(BJ)": 71.3, "r²SCAN-D4": 66.3, "LC-ωPBE-D3(BJ)": 72.5, "ωB97M-V in C-PCM": 63.7}, {"member": "NH₂OH, by its O", "ωB97M-V": 109.8, "PBE0-D3(BJ)": 113.8, "r²SCAN-D4": 107.9, "LC-ωPBE-D3(BJ)": 110.5, "ωB97M-V in C-PCM": 131.9}, {"member": "HO₂⁻, keeping its O–O bond", "ωB97M-V": 72.6, "PBE0-D3(BJ)": 81.3, "r²SCAN-D4": 74.5, "LC-ωPBE-D3(BJ)": 83.4, "ωB97M-V in C-PCM": 74.1}, {"member": "H₂O₂, keeping its O–O bond", "ωB97M-V": 136.5, "PBE0-D3(BJ)": 136.7, "r²SCAN-D4": 122.9, "LC-ωPBE-D3(BJ)": 140.3, "ωB97M-V in C-PCM": 149.2}, {"member": "acetic acid", "ωB97M-V": 115.3, "PBE0-D3(BJ)": 118.9, "r²SCAN-D4": 113.3, "LC-ωPBE-D3(BJ)": 118.6, "ωB97M-V in C-PCM": 133.8}, {"member": "water, helped by acetic acid", "ωB97M-V": 107.5, "PBE0-D3(BJ)": 109.5, "r²SCAN-D4": 107.5, "LC-ωPBE-D3(BJ)": 109.4, "ωB97M-V in C-PCM": 115.3}]}, {"quantity": "the free energy of the whole reaction with the neutral reagent, between separate molecules with no explicit water at 25 °C, in kJ/mol", "methods_and_checks": ["Each cluster is a free molecule, whose name gives the bond that breaks after a dash, or as atoms 1 and 2 of its SMILES, and one step's rate isn't a film's etch rate. The functionals' values are def2-TZVPD single points by PySCF 2.15.1, in SMD water unless another continuum is named, on B3LYP-D4's structures, which a learned potential proposed, and with B3LYP-D4's vibrations. Any CCSD(T) is Psi4 1.11's DLPNO, with MP2's correction to the basis limit and ωB97M-V's solvation. The separate reactants are the cluster alone, and the etchant with its waters, each at 1 mol/L but for water, which is pure.", "Against eight measured equilibria, ωB97M-V's net reactions are 28 kJ/mol (109%) too favourable for the four in which HF replaces a borate's OH, and 6 (47%) off on average for the rest.", {"for": ["HF"], "about": "Against the NBS tables (Wagman et al., J. Phys. Chem. Ref. Data 11, Suppl. 2, 1982), ωB97M-V in SMD hydrates a lone HF 14 kJ/mol (43%) too weakly, and a water 4 kJ/mol (16%) too strongly, which by itself makes the side with HF too high."}], "members": [{"member": "water", "ωB97M-V": 7.7, "PBE0-D3(BJ)": 8.8, "r²SCAN-D4": 7.4, "LC-ωPBE-D3(BJ)": 10.3, "CCSD(T)": 9.7, "ωB97M-V in C-PCM": 8.1}, {"member": "HF", "ωB97M-V": -36.6, "PBE0-D3(BJ)": -34.0, "r²SCAN-D4": -38.8, "LC-ωPBE-D3(BJ)": -33.3, "CCSD(T)": -33.9, "ωB97M-V in C-PCM": -33.4}, {"member": "H₃PO₄", "ωB97M-V": -2.2, "PBE0-D3(BJ)": -2.0, "r²SCAN-D4": -0.6, "LC-ωPBE-D3(BJ)": -3.4, "CCSD(T)": -1.2, "ωB97M-V in C-PCM": 0.9}, {"member": "H₂SO₄", "ωB97M-V": -4.0, "PBE0-D3(BJ)": -3.1, "r²SCAN-D4": -1.0, "LC-ωPBE-D3(BJ)": -4.8, "CCSD(T)": -2.4, "ωB97M-V in C-PCM": -0.6}, {"member": "HCl", "ωB97M-V": -6.8, "PBE0-D3(BJ)": -11.5, "r²SCAN-D4": -6.7, "LC-ωPBE-D3(BJ)": -6.1, "CCSD(T)": -5.5, "ωB97M-V in C-PCM": -0.4}, {"member": "NH₃", "ωB97M-V": 59.7, "PBE0-D3(BJ)": 57.9, "r²SCAN-D4": 61.6, "LC-ωPBE-D3(BJ)": 59.7, "CCSD(T)": 60.6, "ωB97M-V in C-PCM": 63.9}, {"member": "NH₂OH, by its O", "ωB97M-V": 17.8, "PBE0-D3(BJ)": 20.3, "r²SCAN-D4": 17.5, "LC-ωPBE-D3(BJ)": 21.6, "CCSD(T)": 18.7, "ωB97M-V in C-PCM": 21.3}, {"member": "H₂O₂, keeping its O–O bond", "ωB97M-V": 20.1, "PBE0-D3(BJ)": 22.4, "r²SCAN-D4": 17.8, "LC-ωPBE-D3(BJ)": 24.7, "CCSD(T)": 21.1, "ωB97M-V in C-PCM": 21.1}, {"member": "acetic acid", "ωB97M-V": 18.7, "PBE0-D3(BJ)": 20.6, "r²SCAN-D4": 20.1, "LC-ωPBE-D3(BJ)": 20.8, "CCSD(T)": 19.9, "ωB97M-V in C-PCM": 20.9}], "agreement": {"margin": 4.0, "all methods": {"on_each_member's_sign": {"agree": 6, "disagree": 0, "too_close_to_tell": 3}, "on_each_pair's_order": {"agree": 30, "disagree": 0, "too_close_to_tell": 6}}, "PBE0-D3(BJ) against ωB97M-V": {"on_each_member's_sign": {"agree": 7, "disagree": 0, "too_close_to_tell": 2}, "on_each_pair's_order": {"agree": 31, "disagree": 0, "too_close_to_tell": 5}, "mean_difference": 0.556, "mean_absolute_difference_as_percent_of_the_mean_size": 10.4, "mean_absolute_difference_in_changes_between_members_as_percent_of_their_mean_size": 8.9}, "r²SCAN-D4 against ωB97M-V": {"on_each_member's_sign": {"agree": 7, "disagree": 0, "too_close_to_tell": 2}, "on_each_pair's_order": {"agree": 31, "disagree": 0, "too_close_to_tell": 5}, "mean_difference": 0.322, "mean_absolute_difference_as_percent_of_the_mean_size": 7.5, "mean_absolute_difference_in_changes_between_members_as_percent_of_their_mean_size": 7.3}, "LC-ωPBE-D3(BJ) against ωB97M-V": {"on_each_member's_sign": {"agree": 7, "disagree": 0, "too_close_to_tell": 2}, "on_each_pair's_order": {"agree": 30, "disagree": 0, "too_close_to_tell": 6}, "mean_difference": 1.68, "mean_absolute_difference_as_percent_of_the_mean_size": 11.0, "mean_absolute_difference_in_changes_between_members_as_percent_of_their_mean_size": 8.6}, "CCSD(T) against ωB97M-V": {"on_each_member's_sign": {"agree": 7, "disagree": 0, "too_close_to_tell": 2}, "on_each_pair's_order": {"agree": 31, "disagree": 0, "too_close_to_tell": 5}, "mean_difference": 1.4, "mean_absolute_difference_as_percent_of_the_mean_size": 7.3, "mean_absolute_difference_in_changes_between_members_as_percent_of_their_mean_size": 2.3}, "ωB97M-V in C-PCM against ωB97M-V": {"on_each_member's_sign": {"agree": 6, "disagree": 0, "too_close_to_tell": 3}, "on_each_pair's_order": {"agree": 30, "disagree": 0, "too_close_to_tell": 6}, "mean_difference": 3.04, "mean_absolute_difference_as_percent_of_the_mean_size": 15.8, "mean_absolute_difference_in_changes_between_members_as_percent_of_their_mean_size": 6.9}}}]}